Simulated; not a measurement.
{"formula": "Fe2TaSn", "space_group": "Fm-3m", "property": "plasma frequency and Fermi velocity", "method": {"name": "r²SCAN", "program": "The DFT code and BoltzTraP2 26.3.1", "known_error": "In our tests on 28 metals, its plasma frequencies missed the measured ones by 13% in the median and were mostly too high, most of all in the magnets Fe and FeSn, at 1.7 and 2.6 times the measured."}, "notes": ["BoltzTraP2 interpolated the bands from 432 irreducible k-points. The sums over the Fermi surface are at 300 K, without spin–orbit coupling, averaged over magnetic domains. The plasma frequency is Drude's, unscreened. All electrons are taken to have one mean free path λ, which isn't calculated. Correlations that make electrons heavier are left out.", "These are the figures of the magnetic order that is given, and can change much with that order.", "The remaining notes are on the crystal's structure and ground state.", "r²SCAN puts the magnetic metals Cr, Fe and Co too low in energy beside many of their compounds, so one that has been made can seem unstable, most of all where that element is among its competing phases. r²SCAN puts grey tin, the reference for Sn, about 0.1 eV per atom too far below white tin, the metal (against the real difference in Mehl et al., arXiv:2010.07168). So a metal's formation energy can be about 0.1 eV too high for each Sn atom, as our fit to measured intermetallics also finds, with a wide scatter. That changes its energy above the hull only where elemental Sn is a competing phase.", "r²SCAN can give a metal moments that are too large, or that the real one lacks, and can choose the wrong order."], "caution": "The crystal's structure or ground state is in some doubt; see the notes after the results.", "structure": {"cell": {"a": 6.17}, "sites": [["Fe", "8c", 0.25, 0.25, 0.25], ["Ta", "4a", 0, 0, 0], ["Sn", "4b", 0.5, 0.5, 0.5]], "relaxed_in": "r²SCAN", "starting_structure": "a calculated one from the Alexandria database"}, "values": {"plasma_frequency_eV": 3.57, "rms_fermi_velocity_1e5_m_per_s": 4.84, "resistivity_times_mean_free_path_1e-16_ohm_m2": 19.8}, "ground_state": {"method": "r²SCAN", "program": "dft", "energy_above_hull_meV_per_atom": 51, "magnetic_order": "antiferromagnetic"}, "notes_on_the_results": {"notes": ["On their own k-mesh, these sums have 0.31 states per eV and atom at the Fermi level.", "The remaining notes are on the crystal's structure and ground state.", "In its magnetic order, a distortion strains the crystal by up to 1.9%, which is averaged out in the structure that is given."]}, "run_times": {"this_property": ["r²SCAN single point with band energies, 5 runs (8 atoms, 720 k-points, spin-polarised): from 11 s (bands at 75 k-points) to 30 s (bands at 320 k-points) on 16 vCPUs, summing to 1.8 min.", "BoltzTraP2, band interpolation and Boltzmann transport, 3 runs (8 atoms, 8 bands): from 4 s (75 irreducible k-points) to 6 s (432 irreducible k-points) on 4 vCPUs (AMD EPYC), summing to 14 s.", "Together these used 29 vCPU-minutes."]}}